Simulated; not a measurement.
{"formula": "Cs2AsS5", "space_group": "P-1", "property": "spin–orbit splittings at the band edges", "method": {"name": "r²SCAN with spin–orbit coupling", "program": "dft", "known_error": "In our tests on 11 semiconductors with no atom heavier than tellurium, r²SCAN's split-off energies were typically 5% under the measured ones (in Carrier and Wei, arXiv:cond-mat/0403409), while its gaps are usually too narrow, and its spin splittings have had only one test against measurement (Sakano et al., arXiv:1205.3005)."}, "notes": ["The bands, and so the gap, were made self-consistent with spin–orbit coupling, with no atom moved.", "The crystal has an inversion, which with time reversal keeps every level twofold, so no band's spins are split.", "Coordinates of k are in the reciprocal axes of the conventional cell.", "The remaining notes are on the crystal's structure and ground state.", "The gap in r²SCAN+rVV10 is typically 20 to 30% too narrow, by our tests."], "values": {"r²SCAN_gap_without_the_coupling_eV": 2.14, "r²SCAN_gap_with_the_coupling_eV": 2.13, "valence_top_at": "zone-boundary point k = (0.5, 0, 0.5)", "conduction_bottom_at": "zone-boundary point k = (0, 0.5, 0.5)", "valence_spin_splitting_meV": 0, "valence_spin_splitting_coefficient_α_eV_Å": 0, "conduction_spin_splitting_meV": 0, "conduction_spin_splitting_coefficient_α_eV_Å": 0}, "structure": {"cell": {"a": 7.158, "b": 7.173, "c": 9.828, "alpha": 87.85, "beta": 88.15, "gamma": 86.97}, "sites": [["Cs", "2i", 0.1858, 0.3449, 0.3596], ["Cs", "2i", 0.2288, 0.7812, 0.9736], ["As", "2i", 0.2493, 0.2861, 0.7784], ["S", "2i", 0.0118, 0.1623, 0.7021], ["S", "2i", 0.2649, 0.2807, 0.9965], ["S", "2i", 0.3147, 0.539, 0.6722], ["S", "2i", 0.4149, 0.8987, 0.4554], ["S", "2i", 0.4893, 0.922, 0.2573]], "relaxed_in": "r²SCAN+rVV10", "starting_structure": "a guess, made by putting other elements into another crystal's structure, and relaxing or resizing it with learned potentials"}, "ground_state": {"method": "r²SCAN+rVV10", "program": "dft", "energy_above_hull_meV_per_atom": 0, "magnetic_order": "none"}, "notes_on_the_results": {"notes": ["Without the coupling, neither edge is a threefold level that lies clear of the other bands, so no split-off energy is given."]}, "run_times": {"this_property": ["r²SCAN single point (16 atoms, 24 k-points): 31 s on 4 vCPUs (Intel Xeon).", "r²SCAN single point (16 atoms, 90 k-points): 8 s on 16 vCPUs (AMD EPYC).", "r²SCAN single point with band energies, 2 runs (16 atoms, 24 k-points): 21 s (bands at 90 k-points) and 35 s (bands at 52 k-points) on 16 vCPUs.", "r²SCAN+SOC single point with band energies (16 atoms, 24 k-points, with a search for the band edges over many further k-points): 55 s on 16 vCPUs (Intel Xeon).", "Together these used 34 vCPU-minutes."]}}